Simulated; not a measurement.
{"material": "amorphous TeO₂", "nominal_atomic_percent": {"O": 66.67, "Te": 33.33}, "how_its_cells_were_made": "The learned potential PET-MAD-S 1.6 cooled 6 melts of about 99 atoms (starting temperature 2700 to 2900 K) at 60 to 64 K/ps, with its pressure corrected to DFT's, to 45% of their starting temperature, and then to 300 K in a few ps. VASP, in r²SCAN+rVV10 without spin, then relaxed each glass's atoms and volume at 0 K. Springs kept the hot anions from pairing. So fast a quench leaves more disorder than a real glass has, and the composition may really crystallise or unmix.", "cell": "Number 6 of 6. One cell's values scatter about the glass's.", "atoms_in_the_cell": {"O": 66, "Te": 33}, "structure": {"method": "A learned potential's quench, last relaxed in r²SCAN+rVV10 by our DFT code.", "cubic_cell_side_angstrom": 11.671, "positions_angstrom": {"O": [[4.76, 5.56, 4.46], [6.41, 5.0, 1.96], [5.57, 7.26, 8.93], [0.24, 7.24, 3.33], [8.7, 10.17, 4.35], [4.59, 7.37, 6.49], [9.45, 5.94, 4.91], [3.87, 2.83, 2.24], [7.35, 9.69, 8.76], [3.06, 7.56, 11.25], [4.68, 2.82, 4.87], [8.8, 2.59, 0.89], [1.07, 2.35, 2.67], [2.72, 8.44, 3.8], [11.13, 6.78, 0.82], [7.99, 0.21, 2.4], [5.79, 2.61, 8.68], [10.98, 0.63, 1.3], [0.64, 3.62, 6.79], [4.39, 2.15, 10.98], [6.68, 0.67, 6.98], [9.42, 4.85, 7.62], [4.27, 0.18, 8.29], [3.48, 0.5, 1.22], [8.99, 7.55, 7.5], [1.01, 1.59, 10.9], [9.37, 10.08, 6.91], [0.36, 9.04, 5.36], [2.75, 1.04, 4.2], [11.28, 11.26, 10.36], [2.32, 8.61, 6.86], [2.82, 2.17, 6.94], [4.91, 10.0, 5.71], [6.26, 8.94, 11.05], [1.25, 5.41, 10.62], [8.38, 11.1, 10.81], [5.34, 0.37, 2.91], [7.17, 4.24, 4.98], [10.0, 2.02, 3.52], [11.37, 6.07, 6.59], [1.78, 5.29, 1.94], [6.75, 3.55, 11.07], [1.94, 3.38, 9.25], [1.39, 11.11, 2.32], [4.31, 4.8, 0.14], [6.28, 9.61, 3.34], [10.77, 2.83, 9.16], [8.87, 7.17, 2.42], [9.09, 0.37, 8.45], [6.71, 6.23, 11.09], [8.97, 4.9, 10.15], [0.75, 9.06, 0.02], [9.08, 2.52, 6.9], [7.15, 8.28, 5.78], [2.21, 11.24, 6.58], [4.44, 7.17, 1.8], [11.42, 3.49, 0.12], [5.88, 11.51, 0.13], [0.44, 4.81, 4.38], [3.5, 9.62, 1.32], [2.96, 6.85, 8.74], [11.58, 8.22, 8.07], [11.16, 0.75, 6.45], [8.9, 4.39, 2.88], [8.98, 8.46, 11.6], [1.81, 9.77, 9.21]], "Te": [[10.73, 4.46, 5.66], [10.44, 6.62, 8.19], [4.04, 8.3, 8.03], [2.8, 2.87, 3.79], [5.03, 3.75, 10.21], [9.01, 3.34, 8.71], [3.77, 0.55, 6.41], [1.61, 3.52, 11.2], [5.39, 8.44, 4.87], [1.33, 10.64, 10.87], [0.05, 0.8, 3.04], [4.54, 5.2, 2.0], [9.13, 10.23, 9.11], [7.13, 7.71, 9.83], [1.08, 2.22, 7.92], [7.02, 11.25, 3.93], [7.95, 4.93, 0.08], [7.95, 5.76, 3.76], [1.58, 7.18, 10.11], [10.1, 8.24, 1.43], [9.32, 0.67, 6.46], [9.03, 8.71, 5.6], [10.78, 1.61, 11.26], [0.02, 5.47, 2.46], [5.19, 1.4, 1.2], [8.37, 2.43, 2.68], [7.28, 10.23, 0.43], [5.41, 4.36, 5.7], [2.69, 7.92, 1.5], [6.1, 0.7, 8.71], [3.25, 11.0, 2.76], [0.86, 9.79, 7.26], [1.46, 7.55, 4.88]]}}, "density": {"method": "The volume that VASP's r²SCAN+rVV10 gave after the learned potential's quench.", "known_error": "It was 4% from the measured density (root mean square) in 45 oxide glasses and dense films.", "g_per_cm3": 5.5}, "thermal_conductivity": {"method": "Calculated by the harmonic theory of Allen and Feldman, in r²SCAN+rVV10 without spin, by our plane-wave PAW DFT code. That relaxed the cell's atoms again at its volume, to 0.003 eV/Å, and found its force constants by perturbation theory, at 500 eV and Γ. They were interpolated to 4×4×4 wavevectors, with the long-ranged forces of the Born charges. A mode's diffusivity sums its couplings to the others by the heat flux, and we gave that sum's delta function a Gaussian's standard deviation of 0.89 meV, which is four spacings of the lower half of the modes. The modes have Bose–Einstein statistics, and the structure is frozen at every temperature. Anharmonicity, the long free paths of sound waves, any electrons' heat and a film's interfaces are left out.", "known_error": "It usually reads low, and it failed its check on films. For about 55 bulk oxide glasses at room temperature, it gave a median 0.8 of the measured value, and 0.65 to 1.1 for eight in ten. About a quarter of those were measured as diffusivities, which we multiplied by our own heat capacities. For 19 oxide and nitride films the median was 0.8 too, but that range was 0.5 to 1.6, and it predicted the changes between one laboratory's films no better than assuming none. In–Zn and In–Ga–Zn oxides read 0.45 to 0.75, and no oxide of Hf or Zr could be checked. Other temperatures are nearly unchecked, and the cold values can be much lower still, as Si₃N₄'s was at 100 K.", "at_300_k_w_per_m_k": 0.511, "along_x_y_and_z_at_300_k_w_per_m_k": [0.479, 0.554, 0.501], "by_temperature_w_per_m_k": {"100 K": 0.304, "150 K": 0.385, "200 K": 0.442, "250 K": 0.482, "300 K": 0.511, "400 K": 0.549, "500 K": 0.57, "600 K": 0.583}}, "dielectric_response": {"method": "Perturbation theory in r²SCAN+rVV10 by our DFT code, on a shifted 2×2×2 mesh, with the ions' part from the harmonic modes at Γ. One soft mode can dominate that part in a cell.", "known_error": "These weren't themselves checked against measurements. In 356 oxide cells both constants were a median 2% above those of a method in VASP, whose static constant erred by about 25% against measured oxides. That one was 1.6 to 1.8 times too high for five of nine films with much La or Zr, and only 0.4 to 0.6 of the four highest measured constants, those of Nb₂O₅, SrTa₂O₆, LaLuO₃ and a bismuth borate.", "electronic_dielectric_constant": 4.6, "static_dielectric_constant": 22.8, "mean_born_charges_e": {"O": -2.24, "Te": 4.47}}, "run_times": ["r²SCAN+rVV10 relaxation, perturbation theory with a field and Allen–Feldman sums in our DFT code (99 atoms): 775 s on 16 vCPUs (AMD EPYC)."]}